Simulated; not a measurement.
{"formula": "Ni2CoMn3(PO4)6", "space_group": "P1", "property": "Bader charges", "method": {"name": "r²SCAN+U (U = 2.4 eV on Ni, 2.3 eV on Co and 1.7 eV on Mn), with Bader's analysis of the density", "program": "our DFT code", "known_error": "In our tests on over 100 crystals, our DFT code's and VASP's mean charges of an element differed by 0.01 e in the median, and by about 0.3 e at most, in perchlorates, where our DFT code's match a calculation with all the electrons."}, "notes": ["Sites are numbered by element in the order of the structure's list, and are given only where an element's atoms differ by 0.05 e or more.", "A Bader charge is not an oxidation state: in a salt it's usually smaller, and in an alloy it also counts how the atoms share the space.", "Our own script averages the atoms' charges, and gives any maximum of the density on a bond between two like atoms of a non-metal or metalloid to those atoms.", "The remaining notes are on the crystal's structure and ground state.", "In our tests on oxides, the gap in r²SCAN with a U missed measured ones by 0.5 eV on average, and was about as often too wide as too narrow.", "r²SCAN+U can choose the wrong magnetic order, or give one to a crystal that really has none.", "With a U, an order of the d orbitals can distort a crystal far more than it really does."], "caution": "The crystal's structure or ground state is in some doubt; see the notes after the results.", "structure": {"cell": {"a": 8.248, "b": 8.295, "c": 8.396, "alpha": 60.53, "beta": 61.13, "gamma": 61.46}, "sites": [["Ni", "1a", 0, 0, 0], ["Ni", "1a", 0.4972, 0.4987, 0.5013], ["Co", "1a", 0.3549, 0.3556, 0.3614], ["Mn", "1a", 0.1351, 0.1434, 0.1457], ["Mn", "1a", 0.6388, 0.6434, 0.6418], ["Mn", "1a", 0.8564, 0.8579, 0.8614], ["P", "1a", 0.0392, 0.7524, 0.4655], ["P", "1a", 0.2487, 0.5429, 0.9585], ["P", "1a", 0.4591, 0.037, 0.7494], ["P", "1a", 0.5432, 0.9554, 0.2499], ["P", "1a", 0.7459, 0.4609, 0.0402], ["P", "1a", 0.9498, 0.2523, 0.5506], ["O", "1a", 0.0463, 0.9198, 0.2663], ["O", "1a", 0.0835, 0.7445, 0.9386], ["O", "1a", 0.1127, 0.3133, 0.5181], ["O", "1a", 0.1899, 0.379, 0.991], ["O", "1a", 0.2387, 0.5942, 0.4495], ["O", "1a", 0.2603, 0.0426, 0.9065], ["O", "1a", 0.308, 0.5128, 0.1166], ["O", "1a", 0.3823, 0.9846, 0.1919], ["O", "1a", 0.4096, 0.5656, 0.7554], ["O", "1a", 0.4504, 0.2386, 0.5897], ["O", "1a", 0.507, 0.8826, 0.6703], ["O", "1a", 0.5142, 0.1156, 0.3067], ["O", "1a", 0.5631, 0.7515, 0.4158], ["O", "1a", 0.5862, 0.4483, 0.2389], ["O", "1a", 0.6175, 0.9915, 0.8251], ["O", "1a", 0.6736, 0.5088, 0.881], ["O", "1a", 0.7465, 0.934, 0.0865], ["O", "1a", 0.747, 0.4147, 0.5741], ["O", "1a", 0.8219, 0.6175, 0.9994], ["O", "1a", 0.8807, 0.68, 0.5035], ["O", "1a", 0.9071, 0.2617, 0.0492], ["O", "1a", 0.9344, 0.0852, 0.7518], ["O", "1a", 0.9766, 0.1964, 0.3937], ["O", "1a", 0.9955, 0.8205, 0.625]], "relaxed_in": "r²SCAN+U (U = 2.4 eV on Ni, 2.3 eV on Co and 1.7 eV on Mn)", "starting_structure": "a calculated one from the Materials Project"}, "values": {"mean_charges_e": {"Ni": 1.46, "Co": 1.9, "Mn": 2.09, "P": 3.9, "O": -1.44}, "charges_of_unlike_sites_e": {"Mn1": 1.99, "Mn2": 2.14, "Mn3": 2.14, "O1": -1.43, "O2": -1.4, "O3": -1.44, "O4": -1.46, "O5": -1.47, "O6": -1.5, "O7": -1.47, "O8": -1.48, "O9": -1.4, "O10": -1.47, "O11": -1.41, "O12": -1.47, "O13": -1.4, "O14": -1.46, "O15": -1.41, "O16": -1.42, "O17": -1.4, "O18": -1.4, "O19": -1.41, "O20": -1.41, "O21": -1.46, "O22": -1.4, "O23": -1.51, "O24": -1.42}, "mean_basin_volumes_Å3": {"Ni": 10.2, "Co": 7.5, "Mn": 6.9, "P": 2.8, "O": 14.5}}, "ground_state": {"method": "r²SCAN+U", "program": "our DFT code", "energy_above_hull_meV_per_atom": 40, "magnetic_order": "ferrimagnetic", "kind_of_order_is_decided_in_this_method": false}, "notes_on_the_results": {"notes": ["The remaining notes are on the crystal's structure and ground state.", "The crystal's relaxation began in space group R3 with 36 atoms in the primitive cell, and didn't keep that symmetry."]}, "run_times": {"this_property": ["Our DFT code, r²SCAN+U single point with Bader charges (36 atoms, 144 k-points, spin-polarised): 5.5 min on 16 vCPUs (AMD EPYC)."]}}